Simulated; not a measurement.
{"material": "amorphous SiO₂/largely crystalline HfO₂ with an oxide layer of 50% Ca and 50% Mg", "family": "dipole layers between amorphous silica and largely crystalline hafnia", "design": {"dopant": "Mg", "codopant": "Ca", "share": 50}, "added_cations_1e14_per_cm2": {"Ca": 3.63, "Mg": 3.63}, "method": "Learned potentials made this structure. NEP89 quenched the two films, and PET-MAD relaxed them, and then, with every mass set to 25 u, melted the middle of the stack at 5000 K, held it at 3200 K for 4.5 ps, cooled it to 1400 K in 9 ps and then to 100 K, and relaxed it. r²SCAN at 500 eV (PAW, Γ point, dipole correction) then relaxed it for up to 12 steps, towards 0.12 eV/Å. Atoms tagged 0 stayed where the potentials put them, and those tagged 2 moved as one body. The undoped stacks' and crystalline oxides' values were calculated beforehand in the DFT code, with the same PAW files. A threshold shift is the vacuum step of a blank, which is the same stack with a layer of HfO₂, less this stack's.", "check_against_measurements": "This method missed its check: for six elements, differences between mean shifts were 0.32 V off, where 0.25 was allowed and predicting no change gives 0.44. That supports a large change's direction, and not its size. The other quantities are unchecked. No measured shift was compared for Ca.", "limits": "There is no silicon channel, gate metal or fixed charge, and the layer was put at the interface by hand. The potentials have no explicit long-range electrostatics. PET-MAD's energies favour large dipoles more than r²SCAN's do, so it probably exaggerates differences between layers. The slab's free faces can set its gap. The melt's height is fixed by an assumed volume for each oxide, which the added thickness mostly repeats.", "note": "This is one small glass. Its step scatters from glass to glass by 0.6 to 1.2 V, depending on the layer, so only the mean of many is a prediction. A state's shares are as the DFT code divides it among the atoms, and another division would give other shares.", "zero_of_the_shifts": "The blank only adds HfO₂ to HfO₂, which should shift nothing, yet its vacuum step lies 0.26 ± 0.05 V from that of the stack with no layer, for an unknown cause. So the zero of these shifts is unsure by about that much, and those from the blank were mostly more negative than the measured ones.", "threshold_shift_of_all_cells_V": {"mean": -0.598, "standard_error": 0.076, "cells": 128, "mean_from_the_stack_with_no_layer": -0.333}, "r2SCAN": {"vacuum_step_hafnia_less_silica_eV": -0.298, "slab_gap_eV": 4.343, "highest_filled_state_shares": {"O": 0.94, "Si": 0.01, "Hf": 0.03, "Ca": 0.01, "Mg": 0.01}, "lowest_empty_state_shares": {"O": 0.67, "Si": 0.26, "Hf": 0.03, "Ca": 0.02, "Mg": 0.02}, "threshold_shift_V": -1.492, "largest_force_left_eV_per_angstrom": 0.058, "dopants": {"Ca": {"effective_coordination_number": 4.76, "oxygen_bond_angstrom": 2.358, "share_of_its_oxygens_on_Si": 0.42, "share_of_its_oxygens_on_Hf": 0.79}, "Mg": {"effective_coordination_number": 4.21, "oxygen_bond_angstrom": 2.021, "share_of_its_oxygens_on_Si": 0.39, "share_of_its_oxygens_on_Hf": 0.89}}, "Si_O_Si_bridges": 42, "oxygens_on_one_Si": 12, "O_O_bonds": 0}, "structure_from_the_learned_potentials": {"cell_angstrom": [10.5, 10.5, 28.0], "elements": "O O Si O Si O Si O O O O Si O Si O O Si O O O O O O Si O O O O Si O O O Si Si Si O O Si O O Si O Si O O Si Si O O Si O Si Si O Si Si O O O O O O O O O O O Si O O Si Si Hf O O Hf O Hf Hf O O O O O O Hf O Hf O O O O O Hf Hf O Hf Hf O O Hf Hf O O Hf Hf Hf O O Hf O Hf O O O O O O Hf Hf O O O Hf O Hf O O O O O O O O O O O O Hf O O O Hf Hf O Ca Mg Mg Mg Ca O O Ca Ca O O O O Mg O", "tags": "1110001100010010101011111100111101111010010011000101000010111001101101012222221122122222112122221221112112112121112222121212112111211111211211211111111111111111", "positions_angstrom": [[7.997, 3.339, 10.136], [3.504, 5.289, 9.785], [0.568, 6.046, 10.621], [10.055, 2.446, 8.829], [4.059, 4.326, 5.879], [10.076, 6.903, 7.671], [3.308, 6.218, 11.091], [6.671, 2.349, 15.15], [9.13, 8.247, 5.792], [6.52, 6.773, 7.634], [8.006, 0.011, 5.724], [4.446, 9.026, 10.666], [5.602, 4.932, 5.813], [1.937, 6.441, 5.571], [1.264, 7.041, 9.557], [5.473, 0.71, 6.462], [6.038, 5.374, 12.086], [7.048, 4.171, 7.866], [8.309, 8.75, 11.922], [9.766, 10.467, 7.577], [9.158, 0.578, 10.158], [5.628, 8.32, 9.78], [3.848, 10.412, 9.948], [2.844, 1.082, 9.345], [5.232, 3.335, 9.3], [9.761, 6.692, 11.318], [3.003, 5.303, 5.033], [2.064, 6.485, 7.197], [0.096, 10.468, 10.726], [5.616, 4.804, 15.264], [2.854, 2.718, 9.654], [4.447, 5.793, 12.185], [3.913, 1.186, 6.306], [9.081, 8.066, 10.736], [6.684, 4.04, 9.439], [4.825, 9.316, 12.196], [1.803, 5.831, 11.69], [9.46, 9.825, 6.087], [6.446, 5.274, 10.499], [7.665, 1.368, 7.919], [1.809, 9.397, 5.829], [8.175, 7.712, 9.454], [6.841, 5.403, 6.811], [6.835, 9.361, 7.838], [10.401, 8.938, 10.32], [9.687, 3.407, 10.076], [6.793, 7.977, 8.693], [0.389, 10.054, 5.304], [3.007, 0.001, 5.596], [5.568, 10.146, 13.417], [3.948, 2.685, 5.587], [3.738, 3.938, 8.941], [1.074, 7.456, 8.032], [0.328, 6.162, 5.266], [9.141, 1.09, 8.594], [9.542, 6.713, 6.144], [1.106, 10.2, 14.812], [3.537, 4.511, 7.36], [4.434, 0.16, 14.535], [8.234, 4.126, 14.49], [10.49, 4.773, 9.808], [3.166, 1.264, 7.751], [1.465, 8.93, 7.392], [10.038, 2.9, 11.534], [3.37, 7.803, 10.784], [2.218, 7.992, 5.067], [0.223, 0.172, 12.352], [6.599, 3.837, 14.496], [8.254, 5.712, 6.031], [1.385, 0.612, 9.973], [6.946, 0.243, 6.968], [10.258, 0.015, 14.023], [9.838, 8.832, 22.529], [2.834, 2.335, 20.96], [8.083, 4.739, 22.956], [8.086, 0.925, 21.441], [9.832, 2.337, 20.958], [4.585, 0.925, 21.444], [2.986, 7.674, 18.731], [4.973, 3.204, 17.789], [2.834, 7.583, 20.944], [1.086, 9.977, 22.961], [8.023, 6.241, 19.303], [8.089, 9.981, 22.962], [9.836, 5.056, 21.141], [6.336, 8.834, 22.533], [6.334, 10.31, 21.152], [1.087, 6.171, 21.424], [1.964, 2.418, 14.058], [0.317, 4.472, 15.834], [4.582, 9.98, 22.967], [7.6, 8.69, 18.392], [9.841, 7.583, 20.941], [2.836, 3.588, 22.542], [6.335, 3.592, 22.537], [8.083, 2.295, 22.913], [9.004, 5.61, 15.844], [9.834, 3.589, 22.54], [9.837, 10.31, 21.146], [10.044, 6.527, 17.278], [1.774, 2.978, 15.851], [8.854, 2.473, 15.893], [4.587, 2.293, 22.917], [8.539, 0.704, 16.71], [6.242, 7.148, 18.74], [1.086, 0.924, 21.44], [9.87, 0.761, 18.354], [1.065, 6.711, 19.319], [1.086, 7.535, 22.9], [9.607, 7.644, 18.83], [1.086, 4.733, 22.958], [4.214, 4.92, 17.049], [2.679, 6.364, 17.26], [5.499, 6.526, 17.046], [6.336, 5.056, 21.136], [8.088, 7.541, 22.895], [6.331, 2.336, 20.957], [2.837, 5.053, 21.144], [2.875, 9.739, 15.594], [8.086, 6.174, 21.422], [2.664, 9.146, 17.473], [4.587, 4.738, 22.958], [8.308, 3.946, 17.133], [2.835, 8.832, 22.532], [1.226, 1.141, 19.254], [8.315, 7.73, 13.694], [1.081, 2.29, 22.914], [4.642, 0.969, 19.337], [0.118, 2.054, 16.915], [7.975, 0.996, 19.283], [6.338, 7.586, 20.943], [4.92, 8.696, 18.956], [9.874, 6.594, 14.245], [3.072, 1.429, 16.683], [9.117, 9.487, 14.445], [3.206, 7.989, 14.834], [4.589, 7.54, 22.895], [5.951, 0.003, 16.873], [6.213, 10.258, 18.743], [2.836, 10.308, 21.148], [10.26, 9.385, 18.246], [2.334, 3.775, 17.997], [4.586, 6.172, 21.423], [2.99, 2.008, 18.666], [6.849, 6.46, 12.93], [7.931, 2.13, 12.33], [0.678, 2.211, 12.809], [5.064, 1.523, 16.024], [7.546, 9.65, 15.93], [6.941, 3.359, 18.926], [7.734, 7.194, 15.589], [6.412, 0.799, 12.762], [1.696, 6.278, 14.846], [5.358, 7.089, 14.825], [4.486, 6.129, 19.317], [6.283, 3.909, 12.83], [9.671, 1.563, 14.102], [6.483, 9.046, 14.258], [1.077, 5.332, 17.819], [3.063, 4.487, 15.492]]}, "structure_after_r2SCAN": {"cell_angstrom": [10.5, 10.5, 28.0], "elements": "O O Si O Si O Si O O O O Si O Si O O Si O O O O O O Si O O O O Si O O O Si Si Si O O Si O O Si O Si O O Si Si O O Si O Si Si O Si Si O O O O O O O O O O O Si O O Si Si Hf O O Hf O Hf Hf O O O O O O Hf O Hf O O O O O Hf Hf O Hf Hf O O Hf Hf O O Hf Hf Hf O O Hf O Hf O O O O O O Hf Hf O O O Hf O Hf O O O O O O O O O O O O Hf O O O Hf Hf O Ca Mg Mg Mg Ca O O Ca Ca O O O O Mg O", "tags": "1110001100010010101011111100111101111010010011000101000010111001101101012222221122122222112122221221112112112121112222121212112111211111211211211111111111111111", "positions_angstrom": [[8.012, 3.402, 10.127], [3.506, 5.342, 9.762], [0.583, 6.06, 10.608], [10.055, 2.446, 8.829], [4.059, 4.326, 5.879], [10.076, 6.903, 7.671], [3.312, 6.285, 11.06], [6.782, 2.51, 14.959], [9.13, 8.247, 5.792], [6.52, 6.773, 7.634], [8.006, 0.011, 5.724], [4.466, 9.066, 10.659], [5.602, 4.932, 5.813], [1.937, 6.441, 5.571], [1.291, 7.042, 9.545], [5.473, 0.71, 6.462], [6.082, 5.525, 12.0], [7.048, 4.171, 7.866], [8.388, 8.864, 11.848], [9.766, 10.467, 7.577], [9.174, 0.574, 10.143], [5.62, 8.315, 9.769], [3.886, 10.458, 9.944], [2.867, 1.111, 9.348], [5.24, 3.384, 9.334], [9.768, 6.719, 11.264], [3.003, 5.303, 5.033], [2.064, 6.485, 7.197], [0.12, 10.48, 10.692], [5.746, 4.994, 15.171], [2.871, 2.747, 9.645], [4.485, 5.904, 12.127], [3.913, 1.186, 6.306], [9.119, 8.105, 10.684], [6.694, 4.089, 9.441], [4.871, 9.343, 12.181], [1.822, 5.872, 11.679], [9.46, 9.825, 6.087], [6.472, 5.39, 10.409], [7.665, 1.368, 7.919], [1.809, 9.397, 5.829], [8.19, 7.737, 9.426], [6.841, 5.403, 6.811], [6.835, 9.361, 7.838], [10.448, 8.956, 10.242], [9.696, 3.436, 10.052], [6.793, 7.977, 8.693], [0.389, 10.054, 5.304], [3.007, 0.001, 5.596], [5.631, 10.28, 13.321], [3.948, 2.685, 5.587], [3.749, 3.973, 8.953], [1.074, 7.456, 8.032], [0.328, 6.162, 5.266], [9.141, 1.09, 8.594], [9.542, 6.713, 6.144], [1.16, 10.359, 14.763], [3.537, 4.511, 7.36], [4.523, 0.362, 14.411], [8.342, 4.296, 14.341], [10.531, 4.785, 9.782], [3.166, 1.264, 7.751], [1.465, 8.93, 7.392], [10.054, 2.926, 11.5], [3.351, 7.875, 10.769], [2.218, 7.992, 5.067], [0.286, 0.197, 12.306], [6.705, 4.024, 14.379], [8.254, 5.712, 6.031], [1.407, 0.644, 9.949], [6.946, 0.243, 6.968], [10.313, 0.132, 13.968], [9.937, 9.09, 22.364], [2.934, 2.593, 20.796], [8.182, 4.997, 22.791], [8.186, 1.183, 21.276], [9.932, 2.595, 20.793], [4.684, 1.183, 21.279], [3.094, 7.882, 18.574], [5.076, 3.423, 17.593], [2.934, 7.841, 20.779], [1.185, 10.235, 22.796], [8.119, 6.51, 19.126], [8.188, 10.239, 22.797], [9.936, 5.314, 20.977], [6.436, 9.092, 22.368], [6.434, 10.568, 20.987], [1.187, 6.429, 21.259], [2.085, 2.577, 13.924], [0.41, 4.65, 15.693], [4.682, 10.239, 22.802], [7.664, 8.932, 18.089], [9.94, 7.841, 20.777], [2.936, 3.846, 22.377], [6.435, 3.85, 22.372], [8.183, 2.553, 22.748], [9.097, 5.775, 15.732], [9.934, 3.848, 22.375], [9.937, 10.568, 20.981], [10.161, 6.743, 17.108], [1.893, 3.19, 15.696], [8.987, 2.654, 15.758], [4.687, 2.551, 22.753], [8.631, 0.917, 16.585], [6.33, 7.404, 18.545], [1.186, 1.182, 21.275], [9.972, 0.979, 18.22], [1.154, 6.94, 19.16], [1.185, 7.793, 22.735], [9.722, 7.849, 18.664], [1.186, 4.991, 22.793], [4.292, 5.147, 16.896], [2.738, 6.576, 17.107], [5.492, 6.826, 16.873], [6.435, 5.315, 20.971], [8.188, 7.799, 22.73], [6.431, 2.594, 20.792], [2.937, 5.312, 20.979], [2.964, 9.978, 15.49], [8.186, 6.432, 21.257], [2.774, 9.378, 17.361], [4.687, 4.996, 22.793], [8.411, 4.131, 16.994], [2.935, 9.09, 22.367], [1.323, 1.369, 19.101], [8.348, 7.9, 13.642], [1.181, 2.548, 22.75], [4.739, 1.226, 19.179], [0.238, 2.245, 16.759], [8.07, 1.22, 19.128], [6.437, 7.844, 20.778], [5.02, 8.934, 18.823], [9.935, 6.792, 14.133], [3.154, 1.639, 16.538], [9.163, 9.629, 14.412], [3.261, 8.229, 14.72], [4.689, 7.798, 22.73], [6.013, 0.276, 16.753], [6.293, 10.503, 18.607], [2.935, 10.566, 20.983], [10.341, 9.605, 18.116], [2.445, 3.996, 17.84], [4.686, 6.43, 21.258], [3.076, 2.229, 18.527], [6.886, 6.636, 12.808], [7.964, 2.248, 12.361], [0.795, 2.276, 12.696], [5.15, 1.776, 15.887], [7.609, 9.797, 15.937], [7.015, 3.574, 18.761], [7.773, 7.292, 15.497], [6.441, 0.874, 12.546], [1.749, 6.528, 14.777], [5.367, 7.28, 14.654], [4.594, 6.353, 19.149], [6.346, 4.067, 12.729], [9.762, 1.689, 13.996], [6.554, 9.219, 14.206], [1.166, 5.526, 17.69], [3.162, 4.718, 15.324]]}, "run_times": ["melt and quench of 2 cells with the learned potential PET-MAD, 64 runs (160 atoms): 2,110 to 10,808 s each on 4 vCPUs (AMD EPYC, Intel Xeon).", "r²SCAN relaxation, 128 runs (160 atoms): 82 to 822 s each on 16 vCPUs (AMD EPYC, Intel Xeon).", "HSE06 single point, 4 runs (160 atoms): 378 to 899 s each on 16 vCPUs (AMD EPYC, Intel Xeon)."]}